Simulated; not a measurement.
{"formula": "Nb4SnGeB2", "space_group": "P-6m2", "property": "Mössbauer parameters", "of": {"nucleus": "119Sn"}, "method": {"name": "r²SCAN", "program": "dft", "known_error": "In our tests its isomer shifts missed 27 measured ones by 0.12 mm/s on average, and its splittings were typically a quarter off, and too large for tin(II)."}, "notes": ["The parameters are for atoms at rest. Velocities are for the γ ray of 23.87 keV. The splitting has the sign of eQVzz, for the excited level's tabulated quadrupole moment Q of −132 mb (Stone, IAEA, INDC(NDS)-0833, 2021).", "The isomer shift is against CaSnO₃ or SnO₂, from the density at the nucleus by a straight line that is fitted to the measured shifts of 27 sites. How well it ranks similar crystals hasn't been tested.", "Spin–orbit coupling is left out, which can move the gradients at and beside Sn. In our tests it moved some heavy elements' by next to nothing, and Bi's in Bi₂Se₃ by over half.", "The remaining notes are on the crystal's structure and ground state.", "r²SCAN puts grey tin, the reference for Sn, about 0.1 eV per atom too far below white tin, the metal (against the real difference in Mehl et al., arXiv:2010.07168). So a metal's formation energy can be about 0.1 eV too high for each Sn atom, as our fit to measured intermetallics also finds, with a wide scatter. That changes its energy above the hull only where elemental Sn is a competing phase."], "structure": {"cell": {"a": 3.306, "c": 13.245}, "sites": [["Nb", "2g", 0, 0, 0.3558], ["Nb", "2h", "1/3", "2/3", 0.1704], ["Sn", "1a", 0, 0, 0], ["Ge", "1d", "1/3", "2/3", 0.5], ["B", "2i", "2/3", "1/3", 0.2626]], "relaxed_in": "r²SCAN", "starting_structure": "a calculated one from the Open Quantum Materials Database"}, "values": {"sites": {"Sn": {"isomer_shift_mm_per_s": 1.93, "quadrupole_splitting_mm_per_s": 2.23, "Vzz_1e21_V_per_m2": -26.9, "asymmetry": 0, "Vzz_axis": "along c"}}}, "ground_state": {"method": "r²SCAN", "program": "dft", "energy_above_hull_meV_per_atom": 102, "magnetic_order": "none"}, "notes_on_the_results": {"notes": ["By Löwdin's projections, Sn's valence shell holds 1.35 s and 2.73 p electrons, of which the p orbital along the axis of Vzz holds 1.12 electrons, and the two across it 0.81 each on average. These counts move charge from anions to cations, so they compare only between sites with like neighbours, and to about 0.03 electron. In our tests such counts followed large changes of a gradient, but not always those of about 10%. In a few test crystals an s electron was worth about +3.6 mm/s of shift, and a p electron −0.4."]}, "run_times": {"this_property": ["r²SCAN single point with electric field gradients (8 atoms, 4,375 k-points): 17 s on 16 vCPUs (AMD EPYC).", "r²SCAN single point with electric field gradients (8 atoms, 1,805 k-points): 24 s on 4 vCPUs (AMD EPYC).", "r²SCAN single point (8 atoms, 900 k-points): 20 s on 4 vCPUs (AMD EPYC).", "Together these used 7.5 vCPU-minutes."]}}